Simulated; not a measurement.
{"formula": "CuMg2InSe4", "space_group": "Cm", "property": "surface energy and band edges", "of": {"face": "(2 0 -1)", "terminations": ["Mg, with Se at 1.39 Å beneath it as cut", "In, with Se at 0.96 Å beneath it as cut"]}, "method": {"name": "r²SCAN+rVV10 on a slab, with HSE06 for the band edges that are marked so", "program": "dft", "known_error": "We haven't tested such a face's values against measurement."}, "notes": ["The cut breaks 6.3 Mg–Se (2.57 to 2.62 Å) and 3.2 In–Se (2.57 Å) bonds per nm², for the two new faces together.", "The slab's two sides differ, so its energy and stress are their means, and any pair of numbers is in the order of the terminations.", "The slab is bare and stoichiometric. A learned potential (PET-OMat) chose its cut and starting positions, from which r²SCAN+rVV10 relaxed it, with its middle held. A reconstruction may have been missed.", "The remaining notes are on the crystal's structure and ground state.", "r²SCAN+rVV10 puts Cu's and Ag's filled d levels too high, so such a compound's gap is typically 0.6 to 1.1 eV too narrow, and can close."], "caution": "Some of these results are doubtful; see the notes after them.", "values": {"mean_surface_energy_J_per_m2": 0.54, "ionisation_energy_eV": null, "electron_affinity_eV": null, "mean_tensile_surface_stress_averaged_over_directions_N_per_m": 0.2, "outer_atoms_move_out_from_slab_middle_A": [{"Mg": -1.39}, {"In": -1.41}]}, "structure": {"cell": {"a": 15.263, "b": 4.158, "c": 7.186, "beta": 118.16}, "sites": [["Cu", "2a", 0, 0, 0], ["Mg", "2a", 0.247, 0, 0.587], ["Mg", "2a", 0.743, 0, 0.0988], ["In", "2a", 0.4896, 0, 0.5177], ["Se", "2a", 0.1809, 0, 0.194], ["Se", "2a", 0.4372, 0, 0.809], ["Se", "2a", 0.6842, 0, 0.6994], ["Se", "2a", 0.9367, 0, 0.2609]], "relaxed_in": "r²SCAN+rVV10", "starting_structure": "a calculated one, made by putting other elements into a structure from the Materials Project or the Crystallography Open Database and relaxing it with the learned potential PET-OMat", "slab": {"atoms": 24, "thickness_A": 19.0, "surface_cell": {"a": 4.16, "b": 7.9, "gamma": 74.7}}}, "ground_state": {"method": "r²SCAN+rVV10", "program": "dft", "energy_above_hull_meV_per_atom": 45, "magnetic_order": "none"}, "notes_on_the_results": {"notes": ["Once relaxed, the slab seems to have an electric field inside, which tilts its levels from one face to the other. So its levels are unreliable, and aren't given as values.", "Relaxing forms new Mg–Se bonds of 2.49 Å in place of severed ones.", "It moves Mg atoms by up to 1.9 Å, so the values are of a face that has rearranged, and may no longer end as it was cut."]}, "run_times": {"this_property": ["The learned potential PET-OMat, first guess at the structure, which DFT may not use (8 atoms): 10 s on 4 vCPUs (Intel Xeon).", "The learned potential PET-OMat, screening and relaxations of candidate slabs, 3 runs (at most 128 atoms): from 56 s (1 face) to 4.3 min (14 faces) on 16 vCPUs, summing to 6.4 min.", "r²SCAN+rVV10 single point, 20 runs: from 20 s (16 atoms, 96 k-points) to 6.9 min (80 atoms, 35 k-points, cell with vacuum) on 16 vCPUs (AMD EPYC), summing to 31 min.", "r²SCAN+rVV10 single point, 5 runs: from 27 s to 37 s (both of those: 8 atoms, 168 k-points) on 4 vCPUs, summing to 2.7 min.", "r²SCAN+rVV10 relaxation in a fixed cell (16 atoms, 18 k-points, cell with vacuum, 6 steps): 2.3 min on 4 vCPUs (Intel Xeon Platinum 8488C).", "r²SCAN+rVV10 relaxation in a fixed cell, 5 runs (cell with vacuum): from 28 s (16 atoms, 18 k-points, 5 steps) to 72 s (40 atoms, 12 k-points, 6 steps) on 16 vCPUs (AMD EPYC), summing to 4.1 min.", "r²SCAN+rVV10 single point with band energies, 3 runs (cell with vacuum): from 70 s (24 atoms, 28 k-points, bands at 32 k-points) to 90 s (40 atoms, 16 k-points, bands at 20 k-points) on 16 vCPUs (AMD EPYC), summing to 3.9 min.", "r²SCAN+rVV10 single point with band energies, 2 runs (8 atoms, bands at 1 k-point): 15 s (80 k-points) and 18 s (108 k-points) on 4 vCPUs (AMD EPYC).", "HSE06 single point (8 atoms, 80 k-points): 23 s on 16 vCPUs (AMD EPYC).", "HSE06 single point, 3 runs (cell with vacuum): from 6.9 min (16 atoms, 16 k-points) to 14 min (24 atoms, 9 k-points) on 16 vCPUs (AMD EPYC), summing to 28 min.", "Together these used 20 vCPU-hours.", "These runs were for 5 cuts of its faces together."]}}